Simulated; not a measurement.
{"formula": "LaZn3Ti4O12", "space_group": "Im-3", "property": "band gap", "method": {"name": "HSE06, without phonons or spin–orbit coupling", "program": "dft", "known_error": "In our tests HSE06 and r²SCAN disagreed on which magnets are half-metals, as on Co₂MnSi and Co₂FeSi, and we have no test of one spin's gap against measurement."}, "notes": ["HSE06 exaggerates a metal's splitting of the spins, and can make a half-metal of one that really has no such gap, or no moments.", "The calculation keeps the crystal's symmetry, so it could miss a gap that needs orbitals or charges to order, or atoms to pair.", "The remaining notes are on the crystal's structure and ground state.", "r²SCAN+U can choose the wrong magnetic order, or give one to a crystal that really has none."], "caution": "Some of these results are doubtful; see the notes after them.", "values": {"band_gap_eV": 0.0, "gap_of_one_spin_eV": 4.12, "sizes_of_the_largest_moments_within_atomic_spheres_μB": {"Ti": 0.19}}, "structure": {"cell": {"a": 7.513}, "sites": [["La", "2a", 0, 0, 0], ["Zn", "6b", 0, 0.5, 0.5], ["Ti", "8c", 0.25, 0.25, 0.25], ["O", "24g", 0, 0.1827, 0.3005]], "relaxed_in": "r²SCAN+U (U = 1.4 eV on Ti)", "starting_structure": "a calculated one from the Open Quantum Materials Database"}, "ground_state": {"method": "r²SCAN+U", "program": "dft", "energy_above_hull_meV_per_atom": 60, "band_gap_eV": 0.0, "magnetic_order": "ferromagnetic"}, "notes_on_the_results": {"notes": ["Those differ slightly, which adds to the error of any difference between the runs, and can by itself fail a check.", "It is a half-metal in HSE06: the minority spin has a gap of 4.12 eV, with the Fermi level about 3.8 eV above the gap's lower edge.", "In r²SCAN+U it is a half-metal too.", "The remaining notes are on the crystal's structure and ground state.", "The Ti ions lie on a symmetry axis and, by a rough count from the net moment, may have their d level partly filled, and no run started from a Jahn–Teller distortion that alternates from ion to ion. So r²SCAN+U could have missed a gap that needs such a distortion, or an order of the orbitals or charges.", "The ground state's Fermi level lies about 0.8 eV above a gap of about 2.1 eV, with 1 electron between them for every 20 atoms.", "The crystal comes out as a metal with its U, which suits insulators: a U favours moments, and an order of charges or orbitals that would open a gap can be missed."]}, "run_times": {"this_property": ["HSE06 single point with band energies, 2 runs (20 atoms, 4×4×4 k-mesh, bands at 1 k-point, spin-polarised): 33 to 66 s each on 16 vCPUs (AMD EPYC).", "PBEsol+U single point (20 atoms, 3×3×3 k-mesh, spin-polarised): 7 s on 4 vCPUs (AMD EPYC).", "PBEsol+U search for the lowest filling of the orbitals (20 atoms, 3×3×3 k-mesh, spin-polarised, light settings): 3.6 min on 4 vCPUs (AMD EPYC).", "PBEsol+U single point (20 atoms, 3×3×3 k-mesh, spin-polarised): 8 s on 4 vCPUs (AMD EPYC).", "Together these used 42 vCPU-minutes."]}}